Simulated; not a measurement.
{"material": "amorphous SiO₂/largely crystalline HfO₂ with an oxide layer of 75% C and 25% Lu", "family": "dipole layers between amorphous silica and largely crystalline hafnia", "design": {"dopant": "Lu", "codopant": "C", "share": 75}, "added_cations_1e14_per_cm2": {"C": 5.44, "Lu": 1.81}, "method": "Learned potentials made this structure. NEP89 quenched the two films, and PET-MAD relaxed them, and then, with every mass set to 25 u, melted the middle of the stack at 5000 K, held it at 3200 K for 4.5 ps, cooled it to 1400 K in 9 ps and then to 100 K, and relaxed it. r²SCAN at 500 eV (PAW, Γ point, dipole correction) then relaxed it for up to 12 steps, towards 0.12 eV/Å. Atoms tagged 0 stayed where the potentials put them, and those tagged 2 moved as one body. The undoped stacks' and crystalline oxides' values were calculated beforehand in the DFT code, with the same PAW files. A threshold shift is the vacuum step of a blank, which is the same stack with a layer of HfO₂, less this stack's. In trials with C alone, no chain of bonds joined the silica to the hafnia in 12 of 16 cells. The shift of such a cell is that of two separate faces with the oxide between them, and not of a bonded gate stack. About half of the carbon was free CO₂.", "check_against_measurements": "This method missed its check: for six elements, differences between mean shifts were 0.32 V off, where 0.25 was allowed and predicting no change gives 0.44. That supports a large change's direction, and not its size. The other quantities are unchecked. No measured shift was compared for C. No measured shift was compared for Lu.", "limits": "There is no silicon channel, gate metal or fixed charge, and the layer was put at the interface by hand. The potentials have no explicit long-range electrostatics. PET-MAD's energies favour large dipoles more than r²SCAN's do, so it probably exaggerates differences between layers. The slab's free faces can set its gap. The melt's height is fixed by an assumed volume for each oxide, which the added thickness mostly repeats.", "note": "This is one small glass. Its step scatters from glass to glass by 0.6 to 1.2 V, depending on the layer, so only the mean of many is a prediction. A state's shares are as the DFT code divides it among the atoms, and another division would give other shares.", "zero_of_the_shifts": "The blank only adds HfO₂ to HfO₂, which should shift nothing, yet its vacuum step lies 0.26 ± 0.05 V from that of the stack with no layer, for an unknown cause. So the zero of these shifts is unsure by about that much, and those from the blank were mostly more negative than the measured ones.", "threshold_shift_of_all_cells_V": {"mean": -0.466, "standard_error": 0.112, "cells": 119, "mean_from_the_stack_with_no_layer": -0.196}, "r2SCAN": {"vacuum_step_hafnia_less_silica_eV": 2.28, "slab_gap_eV": 1.625, "highest_filled_state_shares": {"O": 0.95, "Si": 0.0, "Hf": 0.05, "C": 0.0, "Lu": 0.0}, "lowest_empty_state_shares": {"O": 0.6, "Si": 0.27, "Hf": 0.0, "C": 0.13, "Lu": 0.0}, "threshold_shift_V": -3.8, "largest_force_left_eV_per_angstrom": 1.831, "dopants": {"C": {"effective_coordination_number": 2.14, "oxygen_bond_angstrom": 1.185, "share_of_its_oxygens_on_Si": 0.0, "share_of_its_oxygens_on_Hf": 0.23}, "Lu": {"effective_coordination_number": 5.85, "oxygen_bond_angstrom": 2.219, "share_of_its_oxygens_on_Si": 0.0, "share_of_its_oxygens_on_Hf": 0.91}}, "Si_O_Si_bridges": 47, "oxygens_on_one_Si": 1, "O_O_bonds": 0}, "structure_from_the_learned_potentials": {"cell_angstrom": [10.5, 10.5, 30.0], "elements": "O Si O Si O O O Si O O Si Si O O Si Si O Si O Si O O O O O O Si O O Si Si O Si O O O O O O O O O Si O Si Si Si Si O O O O O O O O Si Si O O O O Si Si O O Si O O O O Si O O Hf O Hf O O O O O O O Hf Hf O Hf O O O O O O O O O O O Hf O Hf O O O Hf Hf O Hf O Hf O O O O Hf O O O O O Hf Hf Hf O Hf O Hf O O O O O Hf Hf O Hf Hf Hf O Hf O Hf O O O O C C C O O Lu O C O O O O Lu O O O C O O C", "tags": "10011010111001110001011000111001110010000001100101111000100010110011111012112111111111122212211122222221211122212221212122211111222121122221112211111111111111111111111", "positions_angstrom": [[5.906, 1.234, 12.377], [8.084, 5.656, 6.574], [2.458, 1.23, 7.771], [1.166, 2.252, 11.148], [4.089, 6.13, 9.907], [4.621, 7.228, 5.48], [2.263, 3.177, 9.968], [8.967, 0.831, 7.159], [4.028, 7.375, 12.267], [5.687, 8.24, 10.503], [3.277, 3.576, 11.45], [7.81, 8.662, 6.776], [7.625, 8.585, 8.409], [8.247, 6.724, 10.459], [3.19, 6.492, 11.214], [6.6, 9.175, 9.543], [8.011, 5.58, 8.203], [2.859, 3.557, 5.742], [8.404, 7.239, 6.248], [8.144, 6.653, 12.076], [5.014, 1.647, 7.217], [8.8, 8.07, 12.508], [10.304, 2.862, 11.739], [6.356, 9.006, 6.144], [0.539, 3.223, 7.939], [4.599, 8.04, 7.943], [6.156, 2.407, 11.324], [9.335, 4.385, 10.045], [6.578, 6.726, 12.496], [5.016, 5.669, 5.894], [3.93, 6.607, 8.369], [7.556, 9.867, 10.655], [1.238, 7.387, 9.192], [2.814, 5.043, 11.863], [9.648, 1.973, 6.21], [4.716, 5.544, 7.471], [1.154, 0.963, 10.22], [10.43, 6.488, 8.927], [6.643, 5.344, 5.81], [5.637, 10.237, 8.733], [2.336, 6.854, 8.127], [2.965, 3.714, 7.353], [6.07, 1.26, 8.364], [7.593, 3.1, 11.63], [5.554, 7.949, 12.11], [10.417, 3.417, 6.42], [4.815, 8.59, 6.414], [8.623, 9.569, 11.859], [9.85, 0.458, 8.453], [9.999, 9.864, 11.054], [8.125, 0.011, 13.08], [2.387, 2.439, 12.212], [1.817, 7.177, 10.71], [3.967, 4.629, 5.147], [7.546, 1.38, 7.717], [0.984, 8.976, 9.018], [6.515, 0.171, 13.505], [3.644, 0.997, 6.628], [3.87, 9.921, 6.198], [9.304, 4.615, 6.19], [4.847, 3.42, 11.477], [1.226, 3.705, 5.438], [9.032, 5.829, 9.387], [9.003, 3.884, 11.536], [8.76, 9.914, 6.371], [3.258, 1.998, 5.382], [0.186, 10.254, 9.642], [5.798, 9.231, 13.055], [6.048, 2.101, 9.739], [8.872, 5.227, 12.489], [1.587, 1.894, 16.407], [2.073, 2.758, 8.305], [6.457, 4.841, 19.472], [3.233, 9.023, 23.032], [6.407, 0.789, 17.154], [8.482, 7.663, 21.192], [1.48, 7.909, 23.317], [1.834, 10.266, 17.902], [8.593, 0.99, 16.686], [0.941, 5.252, 16.25], [8.47, 10.346, 21.001], [2.292, 7.432, 14.691], [5.297, 2.498, 21.075], [3.206, 8.066, 19.284], [1.312, 9.008, 19.472], [3.109, 6.484, 20.708], [5.238, 10.141, 20.761], [10.231, 10.496, 24.42], [8.48, 4.093, 24.846], [4.979, 4.093, 24.853], [6.812, 7.681, 19.201], [8.482, 1.287, 24.795], [1.483, 9.347, 24.844], [4.994, 7.274, 21.075], [10.397, 4.815, 19.187], [10.381, 2.255, 18.918], [10.23, 9.023, 23.031], [8.479, 9.345, 24.846], [4.98, 6.536, 24.796], [3.232, 5.243, 24.422], [10.228, 1.246, 22.835], [3.233, 10.492, 24.423], [1.478, 6.537, 24.789], [8.482, 2.391, 21.102], [1.477, 1.289, 24.792], [10.217, 1.07, 20.728], [10.262, 6.226, 20.705], [4.968, 2.228, 17.075], [6.731, 10.494, 24.422], [3.233, 3.773, 23.031], [8.479, 2.658, 23.32], [1.449, 7.664, 21.144], [6.727, 3.774, 23.032], [3.232, 1.246, 22.84], [4.981, 9.344, 24.849], [1.546, 3.714, 19.687], [6.725, 6.497, 22.84], [1.239, 10.305, 20.858], [6.728, 9.025, 23.03], [1.17, 2.534, 21.192], [10.23, 6.495, 22.836], [8.479, 7.908, 23.32], [6.729, 5.242, 24.424], [0.192, 0.936, 17.389], [1.496, 5.195, 21.104], [8.484, 8.942, 19.585], [8.544, 5.178, 20.947], [5.144, 8.93, 19.31], [1.483, 4.095, 24.846], [3.232, 6.496, 22.838], [4.984, 1.287, 24.798], [3.384, 4.886, 19.514], [8.482, 6.534, 24.79], [3.231, 1.199, 17.319], [6.858, 6.31, 20.725], [10.232, 3.771, 23.031], [4.981, 7.906, 23.321], [1.482, 2.657, 23.318], [10.232, 5.243, 24.419], [5.867, 4.041, 14.766], [6.71, 1.058, 20.686], [3.203, 0.078, 14.999], [4.98, 2.656, 23.323], [6.729, 1.248, 22.838], [8.179, 4.683, 17.093], [9.974, 9.895, 16.052], [6.877, 2.134, 18.828], [4.711, 3.986, 14.775], [7.951, 5.558, 16.357], [2.275, 0.093, 14.294], [9.988, 10.205, 18.937], [6.967, 10.162, 18.851], [8.445, 3.72, 19.406], [1.375, 0.087, 13.576], [3.326, 7.166, 15.141], [3.55, 3.943, 14.747], [10.235, 3.806, 14.898], [4.707, 10.174, 17.678], [4.368, 6.895, 15.574], [4.95, 3.357, 19.188], [7.778, 9.443, 16.387], [10.194, 7.709, 19.238], [6.261, 0.629, 14.999], [8.761, 10.191, 16.312], [7.749, 6.416, 15.618], [2.933, 2.35, 18.861], [0.356, 4.518, 15.572]]}, "structure_after_r2SCAN": {"cell_angstrom": [10.5, 10.5, 30.0], "elements": "O Si O Si O O O Si O O Si Si O O Si Si O Si O Si O O O O O O Si O O Si Si O Si O O O O O O O O O Si O Si Si Si Si O O O O O O O O Si Si O O O O Si Si O O Si O O O O Si O O Hf O Hf O O O O O O O Hf Hf O Hf O O O O O O O O O O O Hf O Hf O O O Hf Hf O Hf O Hf O O O O Hf O O O O O Hf Hf Hf O Hf O Hf O O O O O Hf Hf O Hf Hf Hf O Hf O Hf O O O O C C C O O Lu O C O O O O Lu O O O C O O C", "tags": "10011010111001110001011000111001110010000001100101111000100010110011111012112111111111122212211122222221211122212221212122211111222121122221112211111111111111111111111", "positions_angstrom": [[5.923, 1.071, 12.028], [8.084, 5.656, 6.574], [2.458, 1.23, 7.771], [1.298, 2.288, 11.022], [4.055, 6.079, 9.892], [4.621, 7.228, 5.48], [2.225, 3.134, 9.925], [8.967, 0.831, 7.159], [4.029, 7.357, 12.202], [5.717, 8.148, 10.435], [3.49, 3.552, 11.968], [7.81, 8.662, 6.776], [7.625, 8.585, 8.409], [8.245, 6.689, 10.46], [3.169, 6.436, 11.208], [6.593, 9.155, 9.534], [8.011, 5.58, 8.203], [2.859, 3.557, 5.742], [8.404, 7.239, 6.248], [8.147, 6.585, 12.081], [5.014, 1.647, 7.217], [8.766, 8.021, 12.488], [10.427, 2.882, 11.634], [6.356, 9.006, 6.144], [0.539, 3.223, 7.939], [4.599, 8.04, 7.943], [6.244, 2.397, 11.214], [9.348, 4.365, 9.988], [6.565, 6.628, 12.452], [5.016, 5.669, 5.894], [3.93, 6.607, 8.369], [7.578, 9.829, 10.606], [1.234, 7.386, 9.196], [2.859, 5.02, 11.978], [9.648, 1.973, 6.21], [4.716, 5.544, 7.471], [1.184, 0.903, 10.232], [10.43, 6.488, 8.927], [6.643, 5.344, 5.81], [5.637, 10.237, 8.733], [2.336, 6.854, 8.127], [2.965, 3.714, 7.353], [6.07, 1.26, 8.364], [7.706, 2.993, 11.56], [5.565, 7.867, 12.05], [10.417, 3.417, 6.42], [4.815, 8.59, 6.414], [8.642, 9.51, 11.818], [9.85, 0.458, 8.453], [10.003, 9.757, 11.0], [8.145, 0.028, 12.954], [2.457, 2.321, 12.201], [1.787, 7.095, 10.707], [3.967, 4.629, 5.147], [7.546, 1.38, 7.717], [0.984, 8.976, 9.018], [6.518, 0.132, 13.284], [3.644, 0.997, 6.628], [3.87, 9.921, 6.198], [9.304, 4.615, 6.19], [5.024, 3.484, 11.584], [1.226, 3.705, 5.438], [9.041, 5.819, 9.387], [9.092, 3.828, 11.484], [8.76, 9.914, 6.371], [3.258, 1.998, 5.382], [0.197, 10.25, 9.641], [5.846, 9.164, 12.923], [6.01, 2.262, 9.613], [8.882, 5.156, 12.445], [1.542, 1.518, 15.823], [2.073, 2.758, 8.305], [6.485, 4.474, 18.914], [3.214, 8.622, 22.508], [6.376, 0.535, 16.744], [8.473, 7.264, 20.655], [1.462, 7.508, 22.793], [1.81, 9.959, 17.391], [8.548, 0.726, 16.148], [2.101, 4.354, 16.293], [8.443, 9.952, 20.469], [2.607, 7.431, 15.89], [5.286, 2.128, 20.542], [3.204, 7.702, 18.716], [1.308, 8.643, 18.928], [3.097, 6.133, 20.202], [5.256, 9.746, 20.198], [10.212, 10.095, 23.896], [8.461, 3.692, 24.322], [4.96, 3.692, 24.329], [6.833, 7.293, 18.67], [8.464, 0.886, 24.271], [1.464, 8.946, 24.32], [4.991, 6.93, 20.513], [10.382, 4.484, 18.629], [10.357, 1.904, 18.37], [10.211, 8.622, 22.507], [8.46, 8.944, 24.322], [4.961, 6.135, 24.272], [3.213, 4.842, 23.898], [10.209, 0.845, 22.311], [3.214, 10.091, 23.899], [1.459, 6.136, 24.265], [8.457, 1.988, 20.59], [1.458, 0.888, 24.268], [10.197, 0.698, 20.219], [10.247, 5.867, 20.186], [4.905, 2.002, 16.599], [6.712, 10.093, 23.898], [3.214, 3.372, 22.507], [8.46, 2.256, 22.796], [1.434, 7.282, 20.589], [6.708, 3.373, 22.508], [3.214, 0.845, 22.316], [4.962, 8.943, 24.325], [1.521, 3.368, 19.183], [6.706, 6.096, 22.316], [1.166, 9.88, 20.353], [6.709, 8.624, 22.506], [1.123, 2.157, 20.642], [10.211, 6.094, 22.312], [8.46, 7.508, 22.796], [6.71, 4.841, 23.9], [0.14, 0.569, 16.892], [1.477, 4.828, 20.583], [8.476, 8.562, 19.065], [8.538, 4.794, 20.442], [5.166, 8.522, 18.773], [1.464, 3.694, 24.322], [3.213, 6.095, 22.314], [4.965, 0.886, 24.274], [3.398, 4.54, 19.027], [8.463, 6.133, 24.266], [3.182, 0.885, 16.829], [6.853, 5.932, 20.205], [10.213, 3.37, 22.507], [4.962, 7.505, 22.797], [1.463, 2.256, 22.794], [10.213, 4.842, 23.895], [6.031, 3.857, 14.76], [6.693, 0.695, 20.216], [3.146, -0.164, 14.258], [4.961, 2.255, 22.799], [6.71, 0.847, 22.314], [8.301, 4.078, 16.511], [9.837, 9.558, 15.485], [6.87, 1.781, 18.32], [4.965, 3.578, 14.43], [8.32, 5.093, 15.938], [2.096, 0.024, 13.791], [9.965, 9.836, 18.398], [6.972, 9.75, 18.254], [8.46, 3.326, 18.944], [1.092, 0.135, 13.216], [3.675, 7.112, 16.188], [3.882, 3.416, 13.93], [11.089, 4.047, 14.52], [4.666, 9.888, 17.15], [4.77, 6.771, 16.405], [4.938, 3.027, 18.673], [7.584, 9.316, 15.602], [10.175, 7.343, 18.693], [6.121, 0.81, 14.626], [8.65, 9.959, 15.689], [8.306, 6.074, 15.34], [2.895, 2.01, 18.356], [1.331, 4.162, 15.424]]}, "run_times": ["melt and quench of 2 cells with the learned potential PET-MAD, 64 runs (167 atoms): 2,391 to 5,762 s each on 4 vCPUs (AMD EPYC, Intel Xeon).", "r²SCAN relaxation, 122 runs (167 atoms): 195 to 1,183 s each on 16 vCPUs (AMD EPYC, Intel Xeon).", "HSE06 single point, 4 runs (167 atoms): 502 to 599 s each on 16 vCPUs (AMD EPYC).", "r²SCAN relaxation (167 atoms): 534 s on 16 vCPUs (AMD EPYC)."]}